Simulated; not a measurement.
{"title": "Selective deposition: binding and first reactions of Hf(OtBu)₄ [tetrakis(tert-butoxo)hafnium] on AlN(0001), with NH₂ on three in four of the top Al atoms and NH₃ on the rest", "notation": "A star marks what is bound to the surface. OtBu is tert-butoxo.", "series": [{"series": "Selective deposition: Hf(OtBu)₄ [tetrakis(tert-butoxo)hafnium] on each surface", "what_changes": "the surface"}, {"series": "Selective deposition: each precursor on AlN(0001), with NH₂ on three in four of the top Al atoms and NH₃ on the rest", "what_changes": "the precursor"}], "method": {"slab": "The slab was cut from the bulk crystal, with 4 bilayers, and H on three in four of the back's N atoms, which fills its bands. The lowest 2 bilayers and those H are held. The best arrangements from annealing with the learned potential PET-MAD-S were at most 0.01 eV lower in DFT. For this record DFT relaxed all but the 57 held atoms of the slab's 144 (Al₄₈N₆₀H₃₆), in a periodic cell of 10.75 by 10.75 Å at 120° (1.00 nm²) that is 35 Å high.", "dft": "Plane-wave PAW DFT, with a cutoff of 540 eV (around which the plane waves fade out), the Γ point alone, Gaussian smearing of 0.01 eV and a dipole correction. Each gas is one molecule in a box, at the same cutoff. Structures were converged on r²SCAN+rVV10's own forces, to 0.03 eV/Å unless a doubt says otherwise, by our optimiser, in which a learned potential only chooses the next point. Each energy is then a single point with a search for lower electronic states, magnetic ones included. The values in HSE06-D3(BJ), optB88-vdW, rev-vdW-DF2 and ωB97M-V are such single points on r²SCAN+rVV10's structures, and not those methods' own minima or saddles.", "search_for_poses": "Poses of the whole molecule were proposed by the learned potential PET-MAD-S 1.6.0 and another learned potential, from 240 starts and by brief heating. DFT relaxed 6 of the lowest. The bound state is the lowest that stayed whole, of those and of the reactions' own starts, and a lower one may exist.", "search_for_reactions": "The sorts of reaction were chosen by rule, from the molecule's groups and the face's sites. Each was searched with the potential PET-MAD (PET-MAD-S 1.6, learned from r²SCAN without spin), with D3(BJ) added, from many docked starts at a few sites of each kind and from the lowest poses, by climbing from half-made bonds and by driving them. A second search with a learned potential proposed further paths. DFT followed the likeliest paths of the likeliest sorts, going by their tops and by how firmly their products are held. A product is its own path's, and a lower one may lie at another site. A saddle has a negative curvature in DFT, and was followed down on both sides. No barrier was searched for between the gas, the bound state and a path's own start, unless its outcome or doubts say so. A lower path, or another reaction altogether, may exist.", "warnings": "The optimiser's points go through the program's interface for dynamics, which can warn of a trajectory's energy whenever the search jumps to an unrelated structure. A real change of electronic state at a given structure shows against its single point, and is then listed as a doubt.", "states": "All of these are r²SCAN+rVV10's, unless a key names another method. An atom's number is its place in the cell, and a bonded neighbour is any atom within about 1.3 times the sum of the covalent radii, which at a saddle can be a mere contact. Energies count from the surface before the step, with any arriving gas far away. An imaginary wavenumber is from DFT's curvature along a direction that the optimiser's model gave, so its size is a lower limit. A slab's gap and edges are those of the whole thin slab at its k-points, surface states and underside included, so they aren't the material's own. Where a molecule has no bound empty level, its LUMO is a state of its box. The dipole is the whole cell's, and is positive where its positive end is on top. Lists of vibrations hold the other atoms still, and so can give a smaller imaginary one. Positions are those of the molecule and the atoms that hold it, with the vacuum along +z."}, "known_errors": ["This method's transition states missed our check against measurements: r²SCAN+rVV10 put 18 of 19, mostly of small molecules on silicon and metals, lower against the gas than experiments do, and was off by 0.38 eV on average (76% of their mean size, or 3.7 decades in a rate at 250 °C), and rev-vdW-DF2 by 0.30 eV (59%). A second check judged r²SCAN+rVV10's mean errors by pass marks that we fixed beforehand. Its measurements are mostly of small molecules, and its desorptions mostly of weakly bound ones, near 200 K. The 55 free-energy barriers to desorption from metals were 22% off, mostly too high, which passes, but is no better than guessing one value for all (rev-vdW-DF2 was 30% off, mostly too low, and misses). Without Au and Ag r²SCAN+rVV10's error is 32%, which would miss. The 31 on bare oxides and graphite were 18% off, which passes (rev-vdW-DF2 was 29% off, and misses). The 20 prefactors of desorption were 1.5 decades off, mostly too high, which only just passes, but is no better than guessing one value for all. The 16 free-energy barriers to a first reaction on metals were 26% off, mostly too low, which misses (rev-vdW-DF2 was 26% off, mostly too low, and misses). The 14 free-energy barriers to a layer's decomposition on metals were 51% off, mostly too high, which misses, and is no better than guessing one value for all (rev-vdW-DF2 was 50% off, and misses). The worst was four times too high, in a perfect layer that left its fragments no free site, and 3 more layers gave no value. The 10 chances that a precursor reacts at a collision were 4.2 decades off, too high in 8, which misses, and is no better than guessing one value for all (rev-vdW-DF2 was 4.0 decades off, too high in 8, and misses). About half of those references are our estimates from the dose that saturates a face, whereas the calculation is for its best site. The 12 chances that H₂ or CH₄ reacts at a collision with a metal were 1.6 decades off, too high in 12, which passes (rev-vdW-DF2 was 1.0 decades off, too high in 10, and passes). The 43 full layers' densities were 27% off, which misses. On metals the outcome was right for 42 of 43 molecules that react on heating, and 18 of 27 that leave whole, which misses. Another 5 of its slowest cases hadn't ended. No rate was checked for a precursor of Mo, Ru or Hf, on a native oxide, or for any precursor on a layer.", "In r²SCAN+rVV10, 39 bound states moved by 0.02 eV on average (1% of the binding), and by 0.2 eV at most. The tops of 34 fastest reactions moved by 0.11 eV (11% of the barrier): four were lower by 0.1 to 0.5 eV, and three were higher, the worst by 0.8 and 1.2 eV. Once a slower reaction's top fell by 0.5 eV, which made it the fastest. Both searches share their potentials and their rules for sites, so they can miss the same path.", "Outside the rates, energies are electronic ones, extrapolated to no smearing, with no zero-point, thermal or entropy terms and no spin–orbit coupling. They hold for this slab and coverage, and the slab's size wasn't varied for this case.", "The face is one ideal slab, without steps, defects or impurities other than any that its description names, and it carries one such molecule in each cell.", "These are calculated steps on ideal slabs, and no forecast of whether or where a film grows, even where the methods agree. A rule that we built on such steps called 22 of 50 published cases of selective deposition rightly (44%), where always saying “no selectivity” gets 25."], "doubts": ["Some of these results are doubtful; see the notes after them."], "binding": {"value": {"quantity": "adsorption energy, which is negative where it binds. With its sign turned it's the barrier to desorption, if none lies in the way of adsorption", "eV": {"r²SCAN+rVV10": -1.13, "HSE06-D3(BJ)": -1.16, "optB88-vdW": -1.48, "rev-vdW-DF2": -0.99, "ωB97M-V": -1.26}, "agreement": "The slab's 5 methods with dispersion agree on the sign, and span 0.49 eV, or 43% of r²SCAN+rVV10's value."}, "relaxed_poses_above_the_lowest_in_r²SCAN+rVV10_eV": "0.00, 0.00, 0.00, 0.01, 0.01, 0.02. These are the relaxations' own energies, before any search for a lower magnetic state.", "held_by": "no bond or hydrogen bond, going by distances", "shortest_distances_Å": {"its H to the face's H": 2.16}, "states": {"the surface alone": {"bonded_neighbours_Å": {"H118": "N116 1.01", "H144": "N142 1.01"}, "bader_charges_e": {"H118": 0.34, "H144": 0.34}, "gap_eV": {"r²SCAN+rVV10": 2.89, "HSE06-D3(BJ)": 3.47}, "band_edges_from_the_vacuum_eV": {"r²SCAN+rVV10": {"highest_filled": -5.23, "lowest_empty": -2.34}, "HSE06-D3(BJ)": {"highest_filled": -5.87, "lowest_empty": -2.4}}, "dipole_e_Å": -0.85}, "the free molecule": {"bonded_neighbours_Å": {"Hf145": "O150 1.92, O192 1.92, O164 1.92, O178 1.92", "H169": "C162 1.09", "H179": "C174 1.09"}, "bader_charges_e": {"Hf145": 2.64, "H169": -0.01, "H179": -0.02}, "homo_lumo_gap_eV": {"r²SCAN+rVV10": 5.77, "HSE06-D3(BJ)": 6.29}}, "the bound molecule": {"bonded_neighbours_Å": {"H118": "N116 1.01", "H144": "N142 1.01", "Hf145": "O192 1.92, O164 1.92, O150 1.93, O178 1.93", "H169": "C162 1.09", "H179": "C174 1.09"}, "bader_charges_e": {"H118": 0.34, "H144": 0.34, "Hf145": 2.64, "H169": -0.01, "H179": -0.01, "sum over the atoms from the gas": -0.01}, "gap_eV": {"r²SCAN+rVV10": 2.88, "HSE06-D3(BJ)": 3.46}, "dipole_e_Å": -0.91}}, "vibrations": {"method": "r²SCAN+rVV10, harmonic, with imaginary wavenumbers written as negative", "moving_atoms": "C16H36HfO4", "zero_point_energy_less_the_reactants_eV": 0.03, "wavenumbers_per_cm": [3106, 3105, 3101, 3101, 3101, 3099, 3099, 3097, 3097, 3097, 3096, 3094, 3093, 3091, 3091, 3089, 3088, 3086, 3086, 3086, 3084, 3084, 3081, 3075, 3023, 3019, 3017, 3017, 3013, 3010, 3009, 3007, 3005, 3004, 3001, 2998, 1509, 1505, 1501, 1501, 1490, 1489, 1488, 1485, 1484, 1484, 1481, 1479, 1476, 1474, 1473, 1472, 1470, 1465, 1464, 1462, 1461, 1456, 1455, 1455, 1406, 1402, 1399, 1398, 1378, 1377, 1375, 1373, 1373, 1371, 1369, 1367, 1253, 1252, 1251, 1250, 1249, 1248, 1247, 1246, 1240, 1203, 1198, 1196, 1082, 1046, 1045, 1044, 1043, 1043, 1039, 1038, 1038, 1035, 1030, 1028, 951, 949, 947, 945, 913, 911, 911, 910, 910, 909, 907, 906, 795, 794, 791, 791, 542, 534, 533, 530, 485, 481, 481, 478, 471, 470, 469, 466, 358, 357, 355, 354, 350, 346, 345, 343, 305, 302, 301, 300, 293, 290, 285, 281, 273, 269, 268, 242, 240, 239, 236, 220, 159, 148, 143, 139, 124, 70, 65, 63, 59, 56, 55, 47, 46, 44, 42, 39, 32, 26, 21, 17, 7, 6, -3]}, "positions_Å": "N116 1.57 3.16 16.93; H118 1.81 4.03 17.39; N142 -0.86 1.38 16.93; H144 -1.72 1.12 17.39; Hf145 0.97 1.70 22.36; C146 1.38 1.77 26.61; C147 0.46 1.18 25.54; C148 -0.98 1.64 25.76; C149 0.54 -0.34 25.54; O150 0.89 1.65 24.28; H151 1.09 1.43 27.60; H152 2.41 1.46 26.41; H153 1.34 2.86 26.58; H154 -1.03 2.73 25.71; H155 -1.36 1.31 26.73; H156 -1.63 1.24 24.98; H157 -0.13 -0.75 24.78; H158 0.24 -0.75 26.51; H159 1.55 -0.67 25.32; C160 -1.60 3.64 20.17; C161 -1.98 2.49 21.09; C162 -2.64 1.36 20.30; C163 -2.90 2.97 22.20; O164 -0.80 1.98 21.67; H165 -0.90 3.29 19.40; H166 -2.48 4.07 19.67; H167 -1.10 4.43 20.74; H168 -3.55 1.71 19.80; H169 -1.94 0.98 19.54; H170 -2.90 0.53 20.96; H171 -3.15 2.14 22.87; H172 -2.42 3.75 22.79; H173 -3.83 3.37 21.79; C174 2.45 4.93 20.27; C175 3.14 3.87 21.13; C176 3.95 2.91 20.26; C177 4.04 4.54 22.17; O178 2.14 3.14 21.81; H179 1.77 4.44 19.57; H180 1.87 5.60 20.90; H181 3.18 5.51 19.71; H182 4.41 2.14 20.89; H183 4.73 3.43 19.71; H184 3.29 2.41 19.55; H185 4.82 5.13 21.68; H186 3.45 5.21 22.80; H187 4.51 3.79 22.80; C188 1.89 -2.31 22.14; C189 1.79 -1.22 21.07; C190 0.57 -1.45 20.18; C191 3.06 -1.18 20.23; O192 1.64 0.03 21.71; H193 2.01 -3.29 21.68; H194 2.75 -2.12 22.78; H195 0.99 -2.32 22.75; H196 0.65 -2.39 19.63; H197 0.48 -0.64 19.46; H198 -0.34 -1.47 20.79; H199 3.22 -2.12 19.71; H200 3.93 -0.99 20.87; H201 3.00 -0.38 19.49"}, "reactions": [{"sort": "exchange of its OtBu with the face's N–H", "equation": "N–H* + Hf(OtBu)₄ → N–Hf(OtBu)₃* + tBuOH", "reacting_bonds": {"where_the_path's_search_began": "at an NH₃ bonded to one Al, with the proton of a neighbour, an NH₂ bonded to one Al", "bonds_to_form": ["H141–O164", "Hf145–N129"], "bonds_to_break": ["N139–H141"], "pairs_that_the_search_drew_together": ["H131–N139"], "bonds_free_to_break_or_stay": ["Hf145–O164", "N129–H131"]}, "outcome": "One saddle was found on the path. At the path's start a proton had already moved. Driven back in DFT, that crossed a saddle at about -0.84 eV in r²SCAN+rVV10, which isn't clearly above the rest of the path. The product has a lower form, which a learned potential found and DFT relaxed, and the way to it wasn't calculated.", "doubts": ["Some of these results are doubtful; see the notes after them."], "values": [{"quantity": "barrier, from the bound molecule to the highest saddle", "eV": {"r²SCAN+rVV10": 1.1, "HSE06-D3(BJ)": 1.19, "optB88-vdW": 1.16, "rev-vdW-DF2": 1.34, "ωB97M-V": 1.02}, "agreement": "The slab's 5 methods with dispersion span 0.32 eV, or 29% of r²SCAN+rVV10's value."}, {"quantity": "energy of the highest saddle, from the reactants apart", "eV": {"r²SCAN+rVV10": -0.03, "HSE06-D3(BJ)": 0.03, "optB88-vdW": -0.32, "rev-vdW-DF2": 0.34, "ωB97M-V": -0.24}, "agreement": "The slab's 5 methods with dispersion disagree on the sign, and span 0.66 eV."}, {"quantity": "reaction energy with all the products on the surface, from the reactants apart", "eV": {"r²SCAN+rVV10": -0.04, "HSE06-D3(BJ)": 0.01, "optB88-vdW": -0.34, "rev-vdW-DF2": 0.33, "ωB97M-V": -0.28}, "agreement": "The slab's 5 methods with dispersion disagree on the sign, and span 0.67 eV, about a value near zero."}, {"quantity": "reaction energy with the by-product in the gas, from the reactants apart", "eV": {"r²SCAN+rVV10": 0.32, "HSE06-D3(BJ)": 0.21, "optB88-vdW": 0.07, "rev-vdW-DF2": 0.48, "ωB97M-V": 0.17}, "agreement": "The slab's 5 methods with dispersion agree on the sign, and span 0.41 eV, or 128% of r²SCAN+rVV10's value."}, {"quantity": "the same, with the product in its settled form", "eV": {"r²SCAN+rVV10": -1.24, "HSE06-D3(BJ)": -1.36, "optB88-vdW": -1.35, "rev-vdW-DF2": -0.9, "ωB97M-V": -1.53}, "agreement": "The slab's 5 methods with dispersion agree on the sign, and span 0.63 eV, or 51% of r²SCAN+rVV10's value."}, {"quantity": "desorption energy of the by-product, which includes the surface's relaxation afterwards, with no barrier searched for", "eV": {"r²SCAN+rVV10": 0.35, "HSE06-D3(BJ)": 0.2, "optB88-vdW": 0.41, "rev-vdW-DF2": 0.14, "ωB97M-V": 0.45}, "agreement": "The slab's 5 methods with dispersion agree on the sign, and span 0.31 eV, or 89% of r²SCAN+rVV10's value."}], "states": [{"state": "the path's start", "is": "a minimum", "energy_eV": -0.45, "lengths_Å": {"H141–O164": 2.93, "Hf145–N129": 2.31, "N139–H141": 1.02, "H131–N139": 1.04, "Hf145–O164": 2.05, "N129–H131": 2.72}, "bonded_neighbours_Å": {"N129": "H130 1.04, H132 1.04, Al92 1.96, Hf145 2.31", "H131": "N139 1.04", "N139": "H141 1.02, H131 1.04, H140 1.05, Al95 1.91", "H141": "N139 1.02", "Hf145": "O150 1.94, O178 1.94, O192 2.04, O164 2.05, N129 2.31", "O164": "C161 1.43, Hf145 2.05"}, "bader_charges_e": {"N129": -1.6, "H131": 0.49, "N139": -1.46, "H141": 0.42, "Hf145": 2.67, "O164": -1.25, "sum over the atoms from the gas": -0.08}, "gap_eV": {"r²SCAN+rVV10": 2.59, "HSE06-D3(BJ)": 3.18}, "dipole_e_Å": -1.15}, {"state": "the saddle", "is": "a saddle", "energy_eV": -0.03, "lengths_Å": {"H141–O164": 1.14, "Hf145–N129": 2.28, "N139–H141": 1.37, "H131–N139": 1.02, "Hf145–O164": 2.26, "N129–H131": 2.1}, "angles_deg": {"N139–H141–O164": 163, "Hf145–O164–H141": 113, "O164–Hf145–N129": 93, "H131–N129–Hf145": 90}, "imaginary_wavenumber_per_cm": 164, "bonded_neighbours_Å": {"N129": "H130 1.04, H132 1.05, Al92 1.99, Hf145 2.28", "H131": "N139 1.02", "N139": "H131 1.02, H140 1.03, Al95 1.89", "H141": "O164 1.14", "Hf145": "O150 1.93, O178 1.93, O192 1.97, O164 2.26, N129 2.28", "O164": "H141 1.14, C161 1.46, Hf145 2.26"}, "bader_charges_e": {"N129": -1.62, "H131": 0.36, "N139": -1.51, "H141": 0.58, "Hf145": 2.66, "O164": -1.22}, "gap_eV": {"r²SCAN+rVV10": 2.83, "HSE06-D3(BJ)": 3.41}, "dipole_e_Å": -0.79}, {"state": "the path's end", "is": "a minimum", "energy_eV": -0.04, "lengths_Å": {"H141–O164": 1.06, "Hf145–N129": 2.28, "N139–H141": 1.51, "H131–N139": 1.02, "Hf145–O164": 2.29, "N129–H131": 2.09}, "bonded_neighbours_Å": {"N129": "H130 1.04, H132 1.05, Al92 2.00, Hf145 2.28", "H131": "N139 1.02", "N139": "H131 1.02, H140 1.02, Al95 1.87", "H141": "O164 1.06", "Hf145": "O150 1.93, O178 1.93, O192 1.96, O164 2.29, N129 2.28", "O164": "H141 1.06, C161 1.46, Hf145 2.29"}, "bader_charges_e": {"N129": -1.62, "H131": 0.36, "N139": -1.53, "H141": 0.6, "Hf145": 2.65, "O164": -1.23}, "gap_eV": {"r²SCAN+rVV10": 2.86, "HSE06-D3(BJ)": 3.44}, "dipole_e_Å": -0.72}, {"state": "the surface after the step", "is": "a minimum", "lengths_Å": {"Hf145–N129": 2.15, "H131–N139": 1.01, "N129–H131": 2.21}, "bonded_neighbours_Å": {"N129": "H130 1.05, H132 1.06, Al92 1.94, Hf145 2.15", "H131": "N139 1.01", "N139": "H140 1.01, H131 1.01, Al95 1.86", "Hf145": "O192 1.90, O150 1.91, O178 1.91, N129 2.15"}, "bader_charges_e": {"N129": -1.64, "H131": 0.32, "N139": -1.5, "Hf145": 2.59}, "gap_eV": {"r²SCAN+rVV10": 2.78, "HSE06-D3(BJ)": 3.35}, "band_edges_from_the_vacuum_eV": {"r²SCAN+rVV10": {"highest_filled": -4.55, "lowest_empty": -1.77}, "HSE06-D3(BJ)": {"highest_filled": -5.2, "lowest_empty": -1.85}}, "dipole_e_Å": -0.54}, {"state": "the leaving gas", "is": "a molecule of C₄H₁₀O", "lengths_Å": {"H141–O164": 0.96}, "bonded_neighbours_Å": {"H141": "O164 0.96", "O164": "H141 0.96, C161 1.44"}, "bader_charges_e": {"H141": 0.55, "O164": -1.11}, "homo_lumo_gap_eV": {"r²SCAN+rVV10": 6.23, "HSE06-D3(BJ)": 6.82}}, {"state": "the settled product", "bonded_neighbours_Å": {"N129": "H130 1.02, H132 1.02, Al92 1.89, Hf145 2.32", "H131": "N139 1.01", "N139": "H131 1.01, H140 1.01, Al95 1.83", "Hf145": "O192 1.97, O150 1.97, O178 1.97, N142 2.31, N129 2.32, N113 2.36"}, "bader_charges_e": {"N129": -1.53, "H131": 0.35, "N139": -1.55, "Hf145": 2.68}, "gap_eV": {"r²SCAN+rVV10": 2.62, "HSE06-D3(BJ)": 3.19}, "dipole_e_Å": -0.97}], "vibrations_at_its_top": {"method": "r²SCAN+rVV10, harmonic, with imaginary wavenumbers written as negative", "moving_atoms": "C16H41HfN2O4", "zero_point_energy_less_the_reactants_eV": 0.04, "wavenumbers_per_cm": [3386, 3268, 3154, 3152, 3149, 3144, 3139, 3134, 3133, 3132, 3131, 3127, 3123, 3121, 3113, 3110, 3110, 3109, 3105, 3105, 3103, 3098, 3097, 3096, 3092, 3092, 3073, 3040, 3040, 3034, 3031, 3029, 3029, 3028, 3024, 3023, 3022, 3020, 3016, 2975, 1697, 1570, 1517, 1515, 1512, 1507, 1505, 1500, 1495, 1493, 1489, 1489, 1487, 1484, 1483, 1480, 1479, 1476, 1475, 1474, 1471, 1465, 1465, 1460, 1457, 1456, 1452, 1429, 1412, 1402, 1399, 1394, 1384, 1378, 1374, 1374, 1371, 1371, 1369, 1366, 1262, 1260, 1254, 1253, 1248, 1243, 1241, 1237, 1237, 1224, 1211, 1195, 1190, 1131, 1100, 1050, 1050, 1048, 1043, 1039, 1039, 1035, 1031, 1029, 1008, 1003, 976, 959, 955, 953, 947, 928, 926, 924, 922, 915, 910, 905, 905, 898, 866, 799, 792, 787, 753, 633, 559, 551, 536, 529, 519, 505, 497, 493, 482, 479, 476, 473, 467, 454, 405, 394, 390, 388, 384, 375, 372, 364, 360, 356, 353, 318, 310, 303, 298, 293, 290, 283, 279, 276, 269, 266, 256, 252, 235, 230, 222, 218, 206, 197, 192, 175, 161, 140, 139, 126, 121, 118, 110, 106, 98, 94, 91, 79, 73, 69, 59, 57, 47, 31, 25, -197]}, "positions_Å": {"the saddle": "Al92 4.50 7.76 15.10; Al95 7.18 6.22 15.01; N129 4.47 7.87 17.09; H130 3.48 7.56 17.18; H131 6.02 6.47 16.95; H132 4.44 8.91 17.06; N139 7.01 6.21 16.89; H140 7.04 5.21 17.11; H141 7.13 6.73 18.15; Hf145 4.84 8.05 19.34; C146 6.33 10.66 22.33; C147 6.33 10.60 20.80; C148 7.77 10.67 20.28; C149 5.49 11.75 20.22; O150 5.77 9.38 20.37; H151 6.83 11.57 22.67; H152 5.32 10.64 22.73; H153 6.88 9.80 22.74; H154 8.40 9.95 20.81; H155 8.19 11.67 20.43; H156 7.79 10.43 19.22; H157 5.83 12.03 19.22; H158 5.54 12.65 20.85; H159 4.45 11.44 20.16; C160 7.21 6.89 21.59; C161 7.69 6.48 20.21; C162 7.57 4.98 20.01; C163 9.14 6.91 20.06; O164 6.90 7.15 19.19; H165 6.16 6.66 21.73; H166 7.79 6.34 22.34; H167 7.35 7.95 21.74; H168 8.00 4.44 20.85; H169 6.53 4.68 19.90; H170 8.10 4.66 19.11; H171 9.58 6.55 19.13; H172 9.20 8.00 20.07; H173 9.74 6.52 20.89; C174 3.31 6.21 22.42; C175 3.60 5.54 21.08; C176 4.42 4.28 21.33; C177 2.30 5.18 20.37; O178 4.33 6.41 20.24; H179 2.83 5.50 23.10; H180 4.24 6.54 22.89; H181 2.66 7.07 22.30; H182 5.36 4.52 21.84; H183 4.66 3.78 20.38; H184 3.87 3.58 21.95; H185 1.64 4.63 21.04; H186 1.79 6.08 20.03; H187 2.50 4.55 19.51; C188 2.80 9.85 21.82; C189 2.17 9.60 20.45; C190 1.69 10.93 19.89; C191 0.97 8.68 20.57; O192 3.12 8.99 19.57; H193 2.01 10.04 22.56; H194 3.39 8.99 22.15; H195 3.45 10.72 21.80; H196 1.14 11.48 20.65; H197 1.03 10.78 19.04; H198 2.53 11.55 19.58; H199 0.16 9.19 21.11; H200 1.20 7.76 21.10; H201 0.61 8.42 19.57", "the surface after the step": "Al92 4.49 7.76 15.03; Al95 7.16 6.21 15.07; N129 4.35 7.92 16.96; H130 3.37 7.55 17.03; H131 6.21 6.75 17.15; H132 4.28 8.98 16.98; N139 7.11 6.34 16.92; H140 7.18 5.47 17.45; Hf145 4.73 7.90 19.08; C146 6.94 8.97 22.11; C147 7.05 9.54 20.71; C148 8.50 9.49 20.23; C149 6.51 10.97 20.67; O150 6.27 8.75 19.83; H151 7.52 9.56 22.82; H152 5.89 8.96 22.44; H153 7.31 7.94 22.13; H154 8.83 8.45 20.18; H155 9.15 10.04 20.91; H156 8.58 9.93 19.23; H157 6.56 11.37 19.65; H158 7.09 11.62 21.32; H159 5.46 10.98 20.99; C174 4.72 5.58 21.99; C175 5.10 5.07 20.61; C176 6.60 4.83 20.50; C177 4.32 3.80 20.28; O178 4.74 6.07 19.65; H179 4.98 4.85 22.76; H180 5.24 6.52 22.21; H181 3.64 5.76 22.04; H182 7.14 5.77 20.65; H183 6.86 4.44 19.52; H184 6.93 4.11 21.26; H185 4.47 3.05 21.06; H186 3.25 4.02 20.22; H187 4.64 3.38 19.33; C188 2.73 9.11 22.15; C189 2.14 9.00 20.75; C190 1.50 10.32 20.33; C191 1.13 7.85 20.67; O192 3.20 8.71 19.85; H193 1.94 9.32 22.89; H194 3.22 8.18 22.44; H195 3.46 9.92 22.19; H196 0.74 10.62 21.05; H197 1.03 10.22 19.35; H198 2.26 11.10 20.28; H199 0.31 8.02 21.37; H200 1.62 6.91 20.92; H201 0.72 7.78 19.66"}, "notes_on_the_results": {"doubts": ["In the saddle the molecule comes within 2.0 Å of its periodic image, so the values are those of a crowded layer."]}}], "rates": {"about": "Rates are by transition-state theory, from each named method's energies on r²SCAN+rVV10's structures, with a value for each temperature. The spread is the range of the methods' logarithms. rev-vdW-DF2 and optB88-vdW are close kin, so their agreement shows little. Gases are ideal, with their translation, rigid rotation, symmetry number and spin. Calculated vibrations are r²SCAN+rVV10's harmonic ones, of the whole molecule and of the surface's light atoms that it engages. A small imaginary one counts as real, and any under 50 cm⁻¹ is raised to that. Every site is taken to cover 0.2 nm², to match the calculated one, to ignore its neighbours and to trap each molecule that strikes it while it's empty. Desorption follows from that by detailed balance. “At once” marks a constant over kT/h, about 10¹³ s⁻¹, where this theory fails and no spread is given. A reaction's rate is how fast an unreacted site is converted for good, if that were its only reaction. A product can fall back until its by-product leaves, or until a further step uses it up, which is assumed to take a second. Only the time that a site spends unreacted is counted, so a rate can exceed that step's. The rate includes the wait for a molecule, so it can't exceed the collisions, and methods that all reach that limit may still differ on the barrier. Tunnelling, other conformers and a weakly bound molecule's free gliding are left out, so the spread isn't the whole error. These are single steps on an ideal face, and not rates of growth.", "celsius": [150, 250, 350, 450], "gas_pressure_Pa": 10, "log10_collisions_with_a_site_per_second": [4.1, 4.0, 4.0, 4.0], "the_whole_molecule": {"vibrations": "calculated", "entropy_of_adsorption_J_per_mol_K_at_250_C_and_1_bar": -221, "desorption": {"log10_prefactor_per_second_at_250_C": 19.4, "arrhenius_activation_energy_eV_at_250_C": {"r²SCAN+rVV10": 1.04, "rev-vdW-DF2": 0.9, "optB88-vdW": 1.39, "HSE06-D3(BJ)": 1.07, "ωB97M-V": 1.18}, "log10_rate_constant_per_second": {"r²SCAN+rVV10": [6.9, 9.3, 10.9, 12.1], "rev-vdW-DF2": [8.6, 10.7, 12.0, 13.0], "optB88-vdW": [2.7, 5.9, 8.1, 9.6], "HSE06-D3(BJ)": [6.6, 9.1, 10.7, 11.9], "ωB97M-V": [5.3, 8.0, 9.8, 11.1], "spread": [5.9, 4.8, 3.9, 3.4]}}, "log10_share_of_sites_taken_if_it_did_not_react": {"r²SCAN+rVV10": [-2.9, -5.3, -6.9, -8.1], "rev-vdW-DF2": [-4.5, -6.6, -8.1, -9.1], "optB88-vdW": [0.0, -1.9, -4.1, -5.6], "HSE06-D3(BJ)": [-2.5, -5.0, -6.7, -7.9], "ωB97M-V": [-1.3, -4.0, -5.9, -7.2], "spread": [4.5, 4.7, 4.0, 3.5]}}, "reactions": [{"equation": "N–H* + Hf(OtBu)₄ → N–Hf(OtBu)₃* + tBuOH", "vibrations": "calculated", "over_its_transition_state_from_the_bound_molecule": {"log10_prefactor_per_second_at_250_C": 8.1, "arrhenius_activation_energy_eV_at_250_C": {"r²SCAN+rVV10": 1.04, "rev-vdW-DF2": 1.28, "optB88-vdW": 1.1, "HSE06-D3(BJ)": 1.13, "ωB97M-V": 0.97}, "log10_rate_constant_per_second": {"r²SCAN+rVV10": [-4.3, -1.9, -0.3, 0.8], "rev-vdW-DF2": [-7.1, -4.2, -2.2, -0.8], "optB88-vdW": [-5.0, -2.5, -0.8, 0.4], "HSE06-D3(BJ)": [-5.4, -2.8, -1.0, 0.2], "ωB97M-V": [-3.4, -1.2, 0.3, 1.4], "spread": [3.7, 3.0, 2.5, 2.2]}}, "log10_reverse_rate_constant_per_second": {"r²SCAN+rVV10": ["at once", "at once", 13.0, 12.9], "rev-vdW-DF2": ["at once", 13.0, 12.9, 12.9], "optB88-vdW": ["at once", 12.9, 12.9, 12.9], "HSE06-D3(BJ)": [12.9, 12.9, 12.8, 12.8], "ωB97M-V": [12.8, 12.7, 12.7, 12.7], "spread": [null, null, 0.3, 0.2]}, "desorption_of_its_by_product": "at once", "log10_chance_that_a_colliding_molecule_reacts_before_it_leaves": {"r²SCAN+rVV10": [-11.4, -11.3, -11.2, -11.2], "rev-vdW-DF2": [-15.8, -14.9, -14.3, -13.8], "optB88-vdW": [-7.8, -8.5, -8.9, -9.2], "HSE06-D3(BJ)": [-12.0, -11.9, -11.7, -11.6], "ωB97M-V": [-8.7, -9.2, -9.6, -9.8], "spread": [8.0, 6.4, 5.4, 4.6]}, "log10_rate_per_site_per_second": {"r²SCAN+rVV10": [-7.3, -7.2, -7.3, -7.3], "rev-vdW-DF2": [-11.7, -10.8, -10.3, -9.9], "optB88-vdW": [-5.1, -4.4, -4.9, -5.2], "HSE06-D3(BJ)": [-7.9, -7.8, -7.8, -7.7], "ωB97M-V": [-4.7, -5.2, -5.6, -5.8], "spread": [7.0, 6.4, 5.4, 4.7]}}]}, "notes_on_the_results": {"doubts": ["The slab is undoped, so the field of the crystal's spontaneous polarisation isn't screened by carriers. Its lowest empty level lies at its back, which narrows its gap and can take an adsorbate's electron.", "The bound molecule comes within 2.6 Å of its periodic image, so its energy includes that contact."]}, "run_times": ["placing of the adsorbate's starts, by geometry alone: 16 s on 4 vCPUs (Intel Xeon).", "relaxations with a learned potential, and not DFT, 2 runs (201 atoms): 4 to 80 s each on one shared H100.", "anneals by molecular dynamics, and relaxations with a learned potential, and not DFT, 2 runs (186 to 201 atoms): 24 to 25 s each on one shared H100.", "search for poses with the learned potential PET-MAD-S 1.6.0 and D3 (201 atoms): 3,241 s on 16 vCPUs (Intel Xeon).", "r²SCAN+rVV10 relaxation, with the learned potential PET-MAD choosing the steps, 11 runs (144 to 201 atoms): 26 to 131 s each on 16 vCPUs (AMD EPYC, Intel Xeon).", "r²SCAN+rVV10 single point, with a search for lower electronic states, 9 runs (144 to 201 atoms): 40 to 479 s each on 16 vCPUs (AMD EPYC, Intel Xeon).", "r²SCAN+rVV10 relaxation of a molecule in the DFT code, with the learned potential PET-MAD choosing the steps (57 atoms): 172 s on 16 vCPUs (AMD EPYC).", "r²SCAN+rVV10 single point of a molecule in the DFT code, with a search for lower electronic states (57 atoms): 72 s on 16 vCPUs (AMD EPYC).", "search for the step's paths with the learned potential PET-MAD and D3(BJ) (201 atoms): 10,755 s on 32 vCPUs (AMD EPYC).", "first guesses at the step's saddles with the learned potential PET-MAD and D3(BJ) (201 atoms): 1,225 s on 16 vCPUs (AMD EPYC).", "searches for saddles and their ends with a learned potential, and not DFT, 3 runs (201 atoms): 74 to 478 s each on one shared H100.", "turning groups about their bonds, with no energies: 5 s on 4 vCPUs (Intel Xeon).", "checks of the proposed structures with the learned potential PET-MAD and D3(BJ) (201 atoms): 1,929 s on 8 vCPUs (AMD EPYC).", "r²SCAN+rVV10 search for saddles and their ends in the DFT code, with the learned potential PET-MAD choosing the steps (201 atoms): 2,826 s on 32 vCPUs (Intel Xeon).", "r²SCAN+rVV10 relaxation of a molecule in the DFT code, with the learned potential PET-MAD choosing the steps (15 atoms): 37 s on 8 vCPUs (Intel Xeon).", "r²SCAN+rVV10 single point of a molecule in the DFT code, with a search for lower electronic states (15 atoms): 39 s on 8 vCPUs (Intel Xeon).", "rev-vdW-DF2 single point, with a search for lower electronic states, 3 runs (144 to 201 atoms): 40 to 176 s each on 16 vCPUs (AMD EPYC, Intel Xeon).", "optB88-vdW single point, with a search for lower electronic states, 3 runs (144 to 201 atoms): 51 to 130 s each on 16 vCPUs (AMD EPYC, Intel Xeon).", "HSE06-D3(BJ) single point, with a search for lower electronic states, 2 runs (186 to 201 atoms): 198 to 544 s each on 16 vCPUs (AMD EPYC, Intel Xeon).", "ωB97M-V single point, with a search for lower electronic states, 2 runs (186 to 201 atoms): 993 to 1,432 s each on 16 vCPUs (Intel Xeon).", "rev-vdW-DF2 single point of a molecule in the DFT code, with a search for lower electronic states (57 atoms): 38 s on 16 vCPUs (AMD EPYC).", "optB88-vdW single point of a molecule in the DFT code, with a search for lower electronic states (57 atoms): 37 s on 16 vCPUs (AMD EPYC).", "HSE06-D3(BJ) single point of a molecule in the DFT code, with a search for lower electronic states (57 atoms): 13 s on one H200.", "ωB97M-V single point of a molecule in the DFT code, with a search for lower electronic states (57 atoms): 29 s on one H200.", "rev-vdW-DF2 single point of a molecule in the DFT code, with a search for lower electronic states (15 atoms): 24 s on 8 vCPUs (Intel Xeon).", "optB88-vdW single point of a molecule in the DFT code, with a search for lower electronic states (15 atoms): 26 s on 8 vCPUs (Intel Xeon).", "HSE06-D3(BJ) single point of a molecule in the DFT code, with a search for lower electronic states (15 atoms): 35 s on 8 vCPUs (Intel Xeon).", "ωB97M-V single point of a molecule in the DFT code, with a search for lower electronic states (15 atoms): 86 s on 8 vCPUs (Intel Xeon).", "HSE06-D3(BJ) single point, with a search for lower electronic states (144 atoms): 11 s on one H200.", "ωB97M-V single point, with a search for lower electronic states (144 atoms): 26 s on one H200.", "rev-vdW-DF2 single points on 4 structures in the DFT code, with a search for lower electronic states (201 atoms): 212 s on 16 vCPUs (AMD EPYC).", "optB88-vdW single points on 4 structures in the DFT code, with a search for lower electronic states (201 atoms): 250 s on 16 vCPUs (AMD EPYC).", "HSE06-D3(BJ) single points on 4 structures in the DFT code, with a search for lower electronic states (201 atoms): 716 s on 16 vCPUs (AMD EPYC).", "ωB97M-V single points on 4 structures in the DFT code, with a search for lower electronic states (201 atoms): 1,741 s on 16 vCPUs (AMD EPYC).", "r²SCAN+rVV10 force constants by finite differences in the DFT code, 34 runs (57 to 201 atoms): 361 to 5,071 s each on 16 vCPUs (AMD EPYC, Intel Xeon).", "r²SCAN+rVV10 force constants by finite differences in the DFT code (15 atoms): 1,000 s on 8 vCPUs (Intel Xeon).", "r²SCAN+rVV10 search for saddles and their ends in the DFT code, with the learned potential PET-MAD choosing the steps, 2 runs (201 atoms): 2,635 to 2,938 s each on 16 vCPUs (AMD EPYC, Intel Xeon)."]}